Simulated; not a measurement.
{"formula": "Sr2NbMoO6", "space_group": "Fm-3m", "property": "relaxed structure and formation energy", "method": {"name": "r²SCAN+U (U = 2.7 eV on Mo)", "program": "dft", "known_error": "On oxides and halides with a U in our tests, it missed measured formation enthalpies by 0.03 eV per atom and volumes by 1% on average. Its competing phases and elements may have used any of our builds. Put on one zero, their energies agreed within 0.13 meV per atom in nine of ten, but about one magnetic run in fifty ended in another state."}, "notes": ["A learned potential took the relaxation's first steps, and DFT finished it. No distortion of lower symmetry was looked for, except any that an order of spins or orbitals brings, so the crystal may be unstable against one.", "The hull is built from a list of measured and predicted phases of these elements, in the same method. Most of those were relaxed by a learned potential and then loosely by DFT, which in a few left the potential's cell as it was.", "The energies of the metals with a U, and of O₂, F₂ and Cl₂, each have a shift that is fitted to measured formation enthalpies.", "The formation energy is relative to fcc Sr (ferromagnetic in r²SCAN, unlike the real metal; the moments lower that metal by about 8 meV per Sr atom), bcc Nb, Mo's fitted energy and O₂'s fitted energy.", "Its gap is called direct or indirect in the zone of the magnetic cell, which is twice as large as the crystal's primitive cell and folds its bands.", "The gap in r²SCAN+U may be too narrow, but a U on Mo or W can also open a gap in a crystal that is really a metal.", "r²SCAN+U can choose the wrong magnetic order, or give one to a crystal that really has none."], "caution": "Some of these results are doubtful; see the notes after them.", "structure": {"cell": {"a": 8.093}, "sites": [["Sr", "8c", 0.25, 0.25, 0.25], ["Nb", "4a", 0, 0, 0], ["Mo", "4b", 0.5, 0.5, 0.5], ["O", "24e", 0.2439, 0, 0]], "relaxed_in": "r²SCAN+U (U = 2.7 eV on Mo)", "before_relaxation": {"source": "a calculated one from the Alexandria database", "space_group": "Fm-3m", "cell": {"a": 8.225}, "sites": [["Sr", "8c", 0.25, 0.25, 0.25], ["Nb", "4a", 0, 0, 0], ["Mo", "4b", 0.5, 0.5, 0.5], ["O", "24e", 0.2435, 0, 0]]}}, "values": {"formation_energy_eV_per_atom": -3.007, "energy_above_hull_meV_per_atom": 21, "band_gap_eV": 1.17, "gap_is_direct": false, "least_direct_gap_eV": 1.75, "density_g_per_cm3": 5.76, "volume_Å3_per_atom": 13.25, "magnetic_order": "antiferromagnetic", "kind_of_order_is_decided_in_this_method": true, "net_moment_μB_per_formula_unit": 0.0, "dimensions_of_bonding": 3, "is_polar": false, "nearest_neighbours_Å": {"Nb–O": 1.97, "Mo–O": 2.07, "Sr–O": 2.86}, "neighbours": {"Sr": "12 O at 2.86 Å [SrO₁₂ cuboctahedron]", "Nb": "6 O at 1.97 Å [NbO₆ octahedron]", "Mo": "6 O at 2.07 Å [MoO₆ octahedron]", "O": "1 Nb at 1.97 Å, 1 Mo at 2.07 Å (Nb–O–Mo 180°) and 4 Sr at 2.86 Å"}, "shortest_distances_of_other_pairs_Å": {"Sr–Nb": 3.5, "Sr–Mo": 3.5}, "lowest_mixture_of_other_formulas": [{"formula": "Sr5Nb4O15", "space_group": "P-3c1", "share_of_atoms": 0.6, "formation_energy_eV_per_atom": -3.308, "structure_is_from": "the Materials Project"}, {"formula": "SrMoO3", "space_group": "P-1", "share_of_atoms": 0.375, "formation_energy_eV_per_atom": -2.637, "structure_is_from": "the Materials Project"}, {"formula": "Mo", "share_of_atoms": 0.025}], "energy_above_that_mixture_meV_per_atom": -33}, "notes_on_the_results": {"notes": ["Through its 12 O, Sr shares faces with 6 Sr, 4 Nb and 4 Mo, and corners with 12 Sr. Through its 6 O, Nb shares faces with 8 Sr, and corners with 6 Mo. Through its 6 O, Mo shares faces with 8 Sr, and corners with 6 Nb.", "The crystal lies 21 meV per atom above another structure of this formula, one from Alexandria in space group P2_1/c. That structure has a formation energy of −3.028 eV per atom and 13.1 Å³ per atom, and is listed with 20 atoms in its primitive cell. On its own mesh of k-points, that structure's gap is 1.7 eV in r²SCAN+U (a full calculation may find another magnetic order, and a gap that differs by about 1 eV).", "The lowest calculated mixture of competing phases rests on the fitted energy of Mo, with which that metal's compounds are usually off by 0.1 eV for each of its atoms, and seldom by over 0.3. Alloys and other metal-rich compounds of Mo are left out in r²SCAN+U, and one of them might lower the mixture.", "Occupations of the d shells' natural orbitals, out of 1 for each spin, with U = 2.7 eV on Mo: Mo, majority 0.96, 0.95 × 2, 0.30 × 2 and minority 0.27 × 2, 0.14 × 2, 0.13."]}, "run_times": {"relaxation_and_ground_state": ["r²SCAN+U single point, 7 runs (spin-polarised): from 6 s (10 atoms, 4×4×4 k-mesh, light settings) to 14 s (20 atoms, 32 k-points, light settings) on 4 vCPUs (Intel Xeon), summing to 70 s.", "r²SCAN+U single point (20 atoms, 150 k-points, spin-polarised): 29 s on 16 vCPUs (Intel Xeon).", "r²SCAN+U search for the lowest filling of the orbitals (10 atoms, 3×3×3 k-mesh, spin-polarised, light settings): 6 s on 4 vCPUs (Intel Xeon).", "r²SCAN+U relaxation (10 atoms, 5×5×5 k-mesh, spin-polarised, 6 steps): 13 s on 4 vCPUs (Intel Xeon).", "r²SCAN+U relaxation (20 atoms, 36 k-points, spin-polarised, 5 steps): 14 s on 16 vCPUs (Intel Xeon).", "r²SCAN+U single point (10 atoms, 4×4×4 k-mesh, light settings): 3 s on 4 vCPUs (Intel Xeon).", "r²SCAN+U relaxation, 2 runs (10 atoms): 16 s (4×4×4 k-mesh, 5 steps) and 18 s (7×7×7 k-mesh, 3 steps) on 4 vCPUs (Intel Xeon).", "r²SCAN+U single point with band energies, 3 runs (20 atoms, 150 k-points, spin-polarised): from 11 s (bands at 33 k-points) to 38 s (bands at 66 k-points) on 16 vCPUs, summing to 65 s.", "Together these used 37 vCPU-minutes."]}}